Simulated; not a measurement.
{"material": "amorphous SiO₂/largely crystalline HfO₂ with an oxide layer of 50% Dy and 50% Nb", "family": "dipole layers between amorphous silica and largely crystalline hafnia", "design": {"dopant": "Dy", "codopant": "Nb", "share": 50}, "added_cations_1e14_per_cm2": {"Dy": 3.63, "Nb": 3.63}, "method": "Learned potentials made this structure. NEP89 quenched the two films, and PET-MAD relaxed them, and then, with every mass set to 25 u, melted the middle of the stack at 5000 K, held it at 3200 K for 4.5 ps, cooled it to 1400 K in 9 ps and then to 100 K, and relaxed it. r²SCAN in our DFT code at 500 eV (PAW, Γ point, dipole correction) then relaxed it for up to 12 steps, towards 0.12 eV/Å. Atoms tagged 0 stayed where the potentials put them, and those tagged 2 moved as one body. The undoped stacks' and crystalline oxides' values were calculated beforehand in our DFT code, with the same PAW files. A threshold shift is the vacuum step of a blank, which is the same stack with a layer of HfO₂, less this stack's. The learned potential is poor for open 4f shells, so it melted Y in place of Dy, and only the DFT relaxation tells the two apart. There Dy is trivalent, with its 4f electrons held in the core, so their levels are left out of the gap.", "check_against_measurements": "This method missed its check: for six elements, differences between mean shifts were 0.32 V off, where 0.25 was allowed and predicting no change gives 0.44. That supports a large change's direction, and not its size. The other quantities are unchecked. Measured with Dy alone, in other stacks: about −0.25 V from a 1 nm cap, of which an unknown share reached the interface (Van Elshocht et al., Journal of Vacuum Science and Technology B 27, 209, 2009). No measured shift was compared for Nb.", "limits": "There is no silicon channel, gate metal or fixed charge, and the layer was put at the interface by hand. The potentials have no explicit long-range electrostatics. PET-MAD's energies favour large dipoles more than r²SCAN's do, so it probably exaggerates differences between layers. The slab's free faces can set its gap. The melt's height is fixed by an assumed volume for each oxide, which the added thickness mostly repeats.", "note": "This is one small glass. Its step scatters from glass to glass by 0.6 to 1.2 V, depending on the layer, so only the mean of many is a prediction. A state's shares are as our DFT code divides it among the atoms, and another division would give other shares.", "caution": "Some of these results are doubtful; see the notes after them.", "zero_of_the_shifts": "The blank only adds HfO₂ to HfO₂, which should shift nothing, yet its vacuum step lies 0.26 ± 0.05 V from that of the stack with no layer, for an unknown cause. So the zero of these shifts is unsure by about that much, and those from the blank were mostly more negative than the measured ones.", "threshold_shift_of_all_cells_V": {"mean": -0.308, "standard_error": 0.074, "cells": 126, "mean_from_the_stack_with_no_layer": -0.041}, "r2SCAN": {"vacuum_step_hafnia_less_silica_eV": -0.799, "slab_gap_eV": 3.333, "highest_filled_state_shares": {"O": 0.93, "Si": 0.0, "Hf": 0.06, "Nb": 0.0, "Dy": 0.0}, "lowest_empty_state_shares": {"O": 0.36, "Si": 0.0, "Hf": 0.12, "Nb": 0.51, "Dy": 0.01}, "threshold_shift_V": -1.026, "largest_force_left_eV_per_angstrom": 0.045, "dopants": {"Dy": {"effective_coordination_number": 4.73, "oxygen_bond_angstrom": 2.243, "share_of_its_oxygens_on_Si": 0.35, "share_of_its_oxygens_on_Hf": 0.5}, "Nb": {"effective_coordination_number": 4.61, "oxygen_bond_angstrom": 1.927, "share_of_its_oxygens_on_Si": 0.2, "share_of_its_oxygens_on_Hf": 0.6}}, "Si_O_Si_bridges": 43, "oxygens_on_one_Si": 10, "O_O_bonds": 0}, "structure_from_the_learned_potentials": {"cell_angstrom": [10.5, 10.5, 30.0], "elements": "O Si O O O O O O Si Si O O O Si O O O Si O O Si O O O Si Si O Si Si Si Si O O O O O O Si Si O Si O Si O O O O O Si Si O O O Si O O O Si O O Si O Si O O Si Si O O O O O Hf O O O Hf O O O O O O O O O Hf O Hf O O O O O O O Hf O O O O O Hf O Hf O O O Hf O Hf Hf Hf O O O Hf O Hf Hf O O O Hf Hf O Hf O Hf O O Hf O O O Hf O Hf Hf Hf O Hf O O Nb O O Nb Dy Nb O Dy Dy O O O Nb O O O O Dy O O O O O O", "tags": "110000110001111101010001101100011000100010010101110001001001010101101000212111222211222212122122111221111212222212121111211221222122111112122111111111111111111111111111", "positions_angstrom": [[0.194, 6.577, 14.754], [4.583, 2.583, 14.458], [7.84, 9.416, 5.933], [8.157, 5.403, 7.722], [1.144, 0.239, 6.18], [3.814, 4.537, 5.92], [6.41, 8.769, 10.633], [6.808, 0.905, 9.983], [5.002, 1.686, 6.455], [2.759, 5.348, 6.883], [5.724, 2.92, 5.709], [2.943, 2.43, 14.346], [4.459, 10.457, 10.001], [4.285, 3.124, 11.642], [8.004, 6.938, 11.601], [3.13, 7.318, 11.687], [7.448, 3.324, 9.231], [9.441, 6.678, 10.902], [1.737, 1.59, 8.302], [0.295, 2.27, 13.851], [8.158, 5.497, 6.095], [0.932, 2.723, 5.982], [3.029, 6.828, 6.301], [9.31, 5.267, 9.971], [3.535, 0.277, 11.257], [9.995, 9.21, 8.985], [9.888, 8.148, 10.256], [0.162, 5.6, 13.445], [6.322, 9.556, 6.499], [4.019, 7.942, 6.917], [8.679, 4.283, 8.772], [5.154, 5.867, 10.294], [4.052, 7.712, 18.828], [1.177, 5.092, 6.782], [6.14, 9.698, 8.117], [0.122, 8.522, 5.937], [3.102, 1.89, 11.335], [4.744, 5.787, 8.779], [5.435, 4.437, 6.164], [9.903, 0.354, 9.035], [4.368, 6.2, 11.684], [5.652, 0.36, 5.839], [0.051, 3.935, 6.56], [3.812, 4.657, 11.987], [9.838, 3.474, 7.954], [5.161, 3.054, 10.307], [8.956, 8.503, 7.973], [5.381, 1.366, 15.201], [2.631, 8.773, 12.251], [6.223, 2.288, 9.349], [4.578, 7.365, 8.354], [5.369, 8.294, 6.085], [9.338, 4.465, 5.606], [6.782, 7.937, 12.025], [8.583, 6.984, 5.694], [2.973, 9.179, 6.826], [3.908, 9.819, 12.531], [1.333, 9.26, 6.783], [5.412, 1.902, 8.0], [1.483, 4.621, 13.727], [9.041, 8.372, 6.351], [7.844, 1.845, 13.528], [1.845, 1.586, 6.682], [7.053, 8.974, 13.182], [5.596, 4.886, 7.726], [1.512, 3.165, 14.491], [6.014, 10.0, 9.689], [3.397, 1.702, 6.272], [2.058, 9.972, 11.074], [3.217, 5.222, 8.466], [0.969, 8.95, 8.34], [6.674, 5.241, 5.465], [6.477, 7.717, 24.108], [7.801, 4.205, 19.393], [10.434, 5.979, 24.482], [1.275, 6.996, 19.102], [5.484, 0.675, 20.455], [1.69, 4.35, 19.214], [2.376, 9.475, 24.529], [5.18, 9.466, 24.478], [2.694, 4.219, 22.705], [10.475, 4.23, 22.519], [4.126, 9.498, 20.944], [6.556, 9.306, 20.021], [2.376, 5.969, 24.523], [7.95, 0.72, 22.718], [6.476, 0.718, 24.105], [7.622, 9.471, 24.535], [10.34, 3.888, 20.229], [10.481, 0.722, 22.522], [4.119, 10.079, 16.83], [10.426, 2.482, 24.473], [2.7, 0.72, 22.714], [4.889, 4.04, 15.055], [5.231, 7.712, 22.52], [7.953, 7.724, 22.724], [2.879, 2.561, 19.292], [6.61, 6.238, 20.327], [9.351, 9.276, 14.999], [5.223, 4.216, 22.512], [2.37, 2.474, 24.524], [1.074, 0.116, 15.805], [3.001, 5.945, 19.172], [9.588, 0.305, 18.425], [0.274, 1.545, 17.038], [10.483, 7.736, 22.529], [4.496, 4.284, 19.1], [7.947, 4.226, 22.712], [3.814, 5.969, 22.995], [7.617, 2.471, 24.524], [9.065, 5.974, 23.008], [1.226, 4.223, 24.102], [4.918, 4.415, 16.998], [5.229, 0.713, 22.517], [9.271, 9.566, 20.875], [5.179, 5.962, 24.474], [5.215, 7.843, 20.456], [6.599, 2.31, 20.842], [10.357, 7.882, 20.336], [7.845, 9.818, 18.475], [5.175, 2.47, 24.471], [8.746, 7.883, 18.857], [6.54, 0.89, 18.659], [1.232, 7.724, 24.112], [1.227, 0.723, 24.107], [3.971, 6.11, 20.931], [3.816, 9.47, 23.001], [7.622, 5.968, 24.533], [9.06, 2.475, 22.999], [6.555, 5.766, 17.561], [10.432, 9.482, 24.493], [3.81, 2.47, 22.994], [4.079, 2.471, 20.898], [6.359, 2.981, 17.27], [6.983, 9.918, 16.717], [8.263, 3.498, 17.364], [3.146, 5.546, 17.158], [6.472, 4.219, 24.1], [0.106, 0.684, 20.301], [9.069, 9.475, 23.013], [2.701, 7.722, 22.717], [5.933, 4.06, 20.548], [1.205, 9.448, 20.135], [9.554, 5.925, 20.672], [7.879, 6.105, 18.828], [5.067, 2.499, 12.887], [1.3, 2.361, 20.614], [5.136, 1.015, 17.221], [7.411, 10.417, 14.66], [8.974, 2.994, 14.302], [0.117, 6.405, 12.018], [0.885, 1.324, 10.061], [2.638, 9.386, 18.388], [1.228, 8.089, 16.71], [9.343, 5.402, 17.722], [1.6, 8.709, 13.448], [0.604, 8.925, 15.147], [8.969, 1.873, 16.087], [1.585, 1.056, 18.494], [8.224, 4.218, 15.515], [1.027, 3.358, 16.061], [0.863, 5.837, 16.81], [9.319, 2.333, 20.91], [9.998, 2.937, 18.378], [9.432, 4.542, 13.247], [4.069, 0.776, 19.015], [5.543, 6.929, 12.51], [3.844, 2.561, 17.262]]}, "structure_after_r2SCAN": {"cell_angstrom": [10.5, 10.5, 30.0], "elements": "O Si O O O O O O Si Si O O O Si O O O Si O O Si O O O Si Si O Si Si Si Si O O O O O O Si Si O Si O Si O O O O O Si Si O O O Si O O O Si O O Si O Si O O Si Si O O O O O Hf O O O Hf O O O O O O O O O Hf O Hf O O O O O O O Hf O O O O O Hf O Hf O O O Hf O Hf Hf Hf O O O Hf O Hf Hf O O O Hf Hf O Hf O Hf O O Hf O O O Hf O Hf Hf Hf O Hf O O Nb O O Nb Dy Nb O Dy Dy O O O Nb O O O O Dy O O O O O O", "tags": "110000110001111101010001101100011000100010010101110001001001010101101000212111222211222212122122111221111212222212121111211221222122111112122111111111111111111111111111", "positions_angstrom": [[0.116, 6.359, 14.658], [4.439, 2.34, 14.338], [7.84, 9.416, 5.933], [8.157, 5.403, 7.722], [1.144, 0.239, 6.18], [3.814, 4.537, 5.92], [6.35, 8.717, 10.593], [6.774, 0.888, 9.995], [5.002, 1.686, 6.455], [2.759, 5.348, 6.883], [5.724, 2.92, 5.709], [2.805, 2.163, 14.193], [4.423, 10.435, 9.969], [4.228, 3.077, 11.577], [7.977, 6.902, 11.55], [3.113, 7.28, 11.609], [7.448, 3.324, 9.231], [9.424, 6.661, 10.874], [1.737, 1.59, 8.302], [0.191, 2.048, 13.582], [8.158, 5.497, 6.095], [0.932, 2.723, 5.982], [3.029, 6.828, 6.301], [9.303, 5.259, 9.95], [3.465, 0.242, 11.2], [9.995, 9.21, 8.985], [9.886, 8.133, 10.249], [0.098, 5.41, 13.336], [6.322, 9.556, 6.499], [4.019, 7.942, 6.917], [8.679, 4.283, 8.772], [5.165, 5.836, 10.286], [3.837, 7.388, 18.68], [1.177, 5.092, 6.782], [6.14, 9.698, 8.117], [0.122, 8.522, 5.937], [3.035, 1.86, 11.231], [4.744, 5.787, 8.779], [5.435, 4.437, 6.164], [9.903, 0.354, 9.035], [4.342, 6.158, 11.656], [5.652, 0.36, 5.839], [0.051, 3.935, 6.56], [3.778, 4.613, 11.94], [9.838, 3.474, 7.954], [5.143, 3.052, 10.272], [8.956, 8.503, 7.973], [5.235, 1.119, 15.064], [2.562, 8.724, 12.17], [6.222, 2.278, 9.347], [4.578, 7.365, 8.354], [5.369, 8.294, 6.085], [9.338, 4.465, 5.606], [6.739, 7.88, 11.976], [8.583, 6.984, 5.694], [2.973, 9.179, 6.826], [3.82, 9.785, 12.477], [1.333, 9.26, 6.783], [5.412, 1.902, 8.0], [1.397, 4.393, 13.581], [9.041, 8.372, 6.351], [7.745, 1.696, 13.326], [1.845, 1.586, 6.682], [7.028, 8.928, 13.108], [5.596, 4.886, 7.726], [1.378, 2.913, 14.313], [5.98, 9.983, 9.688], [3.397, 1.702, 6.272], [1.993, 9.942, 10.997], [3.217, 5.222, 8.466], [0.969, 8.95, 8.34], [6.674, 5.241, 5.465], [6.28, 7.385, 23.956], [7.616, 3.881, 19.24], [10.236, 5.646, 24.329], [1.05, 6.643, 18.942], [5.275, 0.349, 20.311], [1.483, 4.027, 19.062], [2.178, 9.142, 24.376], [4.983, 9.134, 24.325], [2.496, 3.887, 22.552], [10.277, 3.898, 22.366], [3.921, 9.172, 20.785], [6.339, 8.972, 19.857], [2.178, 5.637, 24.37], [7.752, 0.388, 22.565], [6.278, 0.386, 23.952], [7.424, 9.139, 24.382], [10.144, 3.57, 20.074], [10.283, 0.389, 22.369], [3.968, 9.768, 16.659], [10.228, 2.15, 24.32], [2.502, 0.387, 22.561], [4.703, 3.798, 14.944], [5.033, 7.379, 22.367], [7.755, 7.392, 22.571], [2.691, 2.245, 19.143], [6.41, 5.916, 20.185], [9.252, 9.037, 14.936], [5.026, 3.884, 22.359], [2.172, 2.142, 24.371], [0.984, -0.137, 15.672], [2.797, 5.626, 19.033], [9.395, 0.014, 18.251], [0.091, 1.241, 16.896], [10.285, 7.403, 22.376], [4.291, 3.964, 18.97], [7.749, 3.893, 22.559], [3.616, 5.636, 22.842], [7.419, 2.139, 24.371], [8.867, 5.642, 22.855], [1.028, 3.891, 23.949], [4.734, 4.124, 16.884], [5.032, 0.381, 22.364], [9.065, 9.252, 20.702], [4.981, 5.63, 24.321], [5.0, 7.52, 20.31], [6.406, 1.978, 20.714], [10.154, 7.566, 20.181], [7.656, 9.523, 18.348], [4.977, 2.137, 24.318], [8.554, 7.575, 18.697], [6.351, 0.594, 18.539], [1.034, 7.392, 23.959], [1.029, 0.391, 23.954], [3.758, 5.792, 20.783], [3.618, 9.138, 22.848], [7.424, 5.635, 24.38], [8.862, 2.142, 22.846], [6.375, 5.452, 17.423], [10.234, 9.15, 24.34], [3.613, 2.138, 22.841], [3.892, 2.139, 20.741], [6.19, 2.688, 17.112], [6.804, 9.674, 16.594], [8.085, 3.213, 17.204], [2.947, 5.23, 17.028], [6.274, 3.886, 23.947], [-0.085, 0.368, 20.154], [8.871, 9.142, 22.86], [2.503, 7.39, 22.564], [5.748, 3.718, 20.413], [0.995, 9.12, 19.948], [9.338, 5.607, 20.524], [7.689, 5.795, 18.71], [4.972, 2.348, 12.785], [1.11, 2.041, 20.462], [4.961, 0.699, 17.077], [7.38, 10.319, 14.613], [8.891, 2.796, 14.127], [0.091, 6.308, 11.968], [0.839, 1.394, 10.067], [2.452, 9.081, 18.214], [1.115, 7.842, 16.612], [9.168, 5.094, 17.624], [1.512, 8.587, 13.341], [0.501, 8.674, 15.039], [8.808, 1.566, 15.864], [1.393, 0.749, 18.341], [8.123, 3.968, 15.374], [0.808, 3.08, 15.853], [0.686, 5.576, 16.722], [9.13, 2.004, 20.739], [9.813, 2.629, 18.203], [9.36, 4.377, 13.106], [3.871, 0.457, 18.854], [5.512, 6.877, 12.496], [3.668, 2.252, 17.112]]}, "notes_on_the_results": {"known_limit": "Where our DFT code holds a lanthanide's 4f shell in the core, it uses pslibrary's PAW files with an added f projector. That projector was set by agreement with VASP, so a repeat in VASP isn't wholly independent. "}, "run_times": ["melt and quench of 2 cells with the learned potential PET-MAD, 64 runs (168 atoms): 1,987 to 5,715 s each on 4 vCPUs (AMD EPYC, Intel Xeon).", "r²SCAN relaxation in our DFT code, 127 runs (168 atoms): 121 to 622 s each on 16 vCPUs (AMD EPYC, Intel Xeon).", "HSE06 single point in our DFT code, 4 runs (168 atoms): 424 to 1,151 s each on 16 vCPUs (AMD EPYC, Intel Xeon)."]}